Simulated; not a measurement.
{"formula": "Zr2Pt2Ag", "space_group": "P4/mbm", "property": "electric field gradients and quadrupole couplings", "method": {"name": "r²SCAN", "program": "dft", "known_error": "These runs use's own PAW data, which differ from the ground state's."}, "notes": ["The gradients are for atoms at rest. Vzz is the tensor's principal value of largest size. A coupling is the size of eQVzz/h, for the isotope's tabulated quadrupole moment Q (Stone, IAEA, INDC(NDS)-0833, 2021).", "Spin–orbit coupling is left out, which can move the gradients at and beside Pt. In our tests it moved some heavy elements' by next to nothing, and Bi's in Bi₂Se₃ by over half.", "We haven't compared a gradient at Pt with measurement, so the known error doesn't cover it."], "caution": "Some of these results are doubtful; see the notes after them.", "values": {"sites": {"Zr": {"Vzz_1e21_V_per_m2": 6.9, "asymmetry": 0.76, "isotope": "91Zr", "quadrupole_coupling_size_MHz": 29.3, "highest_NQR_line_MHz": 8.08}, "Pt": {"Vzz_1e21_V_per_m2": 23.3, "asymmetry": 0.06, "Vzz_axis": "along c"}, "Ag": {"Vzz_1e21_V_per_m2": 12.7, "asymmetry": 0.0}}}, "structure": {"cell": {"a": 7.58, "c": 3.314}, "sites": [["Zr", "4g", 0.1673, 0.6673, 0], ["Pt", "4h", 0.3677, 0.8677, 0.5], ["Ag", "2b", 0, 0, 0.5]], "relaxed_in": "r²SCAN", "starting_structure": "a calculated one from the Open Quantum Materials Database"}, "ground_state": {"method": "r²SCAN", "program": "dft", "energy_above_hull_meV_per_atom": 93, "magnetic_order": "none"}, "notes_on_the_results": {"notes": ["By Löwdin's projections in the DFT code, Pt's d orbitals hold 8.93 electrons, and dxy + dx²−y² − (dxz + dyz)/2 − dz² is −0.01, with z along the axis of Vzz. These counts move charge from anions to cations, so they compare only between sites with like neighbours, and to about 0.03 electron. A positive imbalance makes Vzz more positive, but uneven p orbitals, which aren't counted, often outweigh it.", "The gradient at Pt is what is left of large parts that cancel.", "At Zr and Ag, a coarser mesh of k-points may change the gradient by up to a quarter, or by 0.04 × 10²¹ V/m² where it is small."]}, "run_times": {"this_property": ["r²SCAN single point with electric field gradients (10 atoms, 2,106 k-points): 44 s on 4 vCPUs (Intel Xeon).", "r²SCAN single point with electric field gradients on a coarser k-mesh as a check (10 atoms, 980 k-points): 66 s on 4 vCPUs (Intel Xeon).", "r²SCAN single point (10 atoms, 450 k-points): 40 s on 4 vCPUs (Intel Xeon).", "Together these used 10 vCPU-minutes."]}}